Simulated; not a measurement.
{"formula": "Zn2GeSiP4", "space_group": "I-4", "property": "point defect", "of": {"defect": "Ge on Si's site"}, "method": {"name": "HSE06 supercell at one k-point, with the atoms held where r²SCAN left them after a search in PBEsol, and corrected for its size", "program": "VASP 6.6.1, with our DFT code for the band gap and the permittivities, and pydefect 0.10.1 for the correction"}, "notes": ["Charges from +2 to −2 were calculated, in a supercell of 48 atoms whose images lie 10.1 Å apart. There, at one mean-value k-point, away from Γ, VASP relaxed 16 defect structures with PBEsol, and then, with r²SCAN, the best at each charge that the defect held. A relaxation stops, often at its first step in the second functional, once it is predicted to gain under 4 meV more in the first or 8 meV in the second, and that gain is counted. One that runs out of steps may have up to 50 meV left. The size correction (after Kumagai and Oba) uses a static permittivity of 11.7 to 11.9 by axis.", "VASP then ran HSE06 on one of the defect's structures and on the perfect cell, with the atoms held. Those are the states that were stable in r²SCAN or might become so, and the hybrid hasn't tested any other charge. The valence-band top is the perfect cell's highest level, moved by r²SCAN's step from its k-point to the true top, and the gap of 1.9 eV is HSE06's by our DFT code.", "An electron that might trap itself beside it wasn't sought. Only the nearest neighbours are listed, so longer bonds may be left out.", "The remaining notes are on the crystal's structure and ground state.", "The gap in r²SCAN is typically 20 to 30% too narrow, by our tests."], "structure": {"cell": {"a": 5.413, "c": 10.595}, "sites": [["Zn", "2a", 0, 0, 0], ["Zn", "2c", 0, 0.5, 0.25], ["Ge", "2b", 0, 0, 0.5], ["Si", "2d", 0, 0.5, 0.75], ["P", "8g", 0.2395, 0.2563, 0.6277]], "relaxed_in": "r²SCAN", "starting_structure": "a calculated one from the Open Quantum Materials Database"}, "values": {"host_band_gap_eV": 1.89, "stable_charges": [0], "transition_levels": []}, "ground_state": {"method": "r²SCAN", "program": "our DFT code", "energy_above_hull_meV_per_atom": 0, "magnetic_order": "none"}, "notes_on_the_results": {"notes": ["The defect is neutral at every Fermi level, with no level found in the gap. No positive state was found to be stable in the gap. No negative state was found to be stable in the gap.", "Counting from the valence-band top, the study from r²SCAN's energies, in the same gap, has no level in the gap.", "At a charge of 0, it has 4 P at 2.33 Å, where Si had 4 P at 2.26 Å."], "on_the_method": {"known_error": "This sort of defect wasn't checked systematically, but donors' levels deeper than 0.1 eV were 0.3 eV from measured ones on average, and anion vacancies' 0.5 eV."}}, "run_times": {"this_property": ["Our DFT code, r²SCAN single point (8 atoms, 75 k-points): 7 s on 4 vCPUs (AMD EPYC).", "Our DFT code, HSE06 single point with band energies, 2 runs (8 atoms, 5×5×5 k-mesh): 62 s (bands at 1 k-point) and 91 s (bands at 3 k-points) on 16 vCPUs (AMD EPYC).", "Our DFT code, r²SCAN single point with band energies (8 atoms, 128 k-points, bands at 4 k-points): 10 s on 4 vCPUs (AMD EPYC).", "Our DFT code, r²SCAN DFPT Γ-point phonons, permittivity and Born charges with their ground state (8 atoms, 5×5×5 k-mesh, further k-points of its own for the field's response): 27 s on 16 vCPUs (AMD EPYC).", "pydefect, finite-size charge corrections, 14 runs: 2 s each on 4 vCPUs (Intel Xeon), summing to 28 s.", "Its runs, timed or not, include those on the perfect crystal, and the semilocal search for the defect's structures."]}}